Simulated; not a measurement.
{"fragment": "CH3CH2CH2CH", "formula": "C4H8", "face": "C49-TiSi₂(021)", "about": "Part of a network of reactions for the thermal atomic layer deposition of TiSi2 on itself. The slab was cut from the crystal at rev-vdW-DF2's lattice (a = 3.537, b = 13.585, c = 3.572 Å), and is 8.6 Å thick, with its lowest 56% of atoms held and Si outermost. In rev-vdW-DF2 it had the lowest surface energy, by only 0.1%, of 34 endings of 9 low-index faces that aren't polar, each in its smallest cell, at chemical potentials midway between those of the film's equilibria with its two neighbouring solids. In rev-vdW-DF2's tests of this slab with Cl, CO and an adatom, a finer k-mesh than the energies' moved an energy of adsorption by up to 0.010 eV (0.7%), a wider cell (where the site was the same) by 0.01 eV (0.8%), and more held layers by 0.04 eV (3.3%), where the percentages are of those energies' mean size. By rev-vdW-DF2's static energies this ending would take up more Si even at the film's Si-poor limit, so a lone fragment here binds to a face that would probably be partly covered. The solid TiSi2 of a cycle's reactions is the usual form, against which this one's static energy is -0.015 eV an atom in rev-vdW-DF2. The film is taken to be this form of the crystal, though it may grow in another, or be amorphous.", "method": "Plane-wave PAW DFT. rev-vdW-DF2 made the structures and vibrations, from starts that learned potentials proposed, and r²SCAN+rVV10, optB88-vdW and RPBE are single points on those structures. optB88-vdW is close kin to rev-vdW-DF2, so their agreement shows little, and RPBE has no dispersion, so it binds large fragments too weakly. A star marks what is adsorbed. Each fragment is alone in its cell on a clean face, where a film that grows is crowded and rough. Energies are electronic, with no zero-point energy unless they say so. The slab is Ti30Si60, with its lowest 50 atoms held, in a cell of 1.36 nm² by 27.5 Å, with a dipole correction. Its k-mesh is 2×2 shifted for structures and 3×3 for energies, which are extrapolated from a Gaussian smearing of 0.2 eV. Each energy had a search for lower electronic states. rev-vdW-DF2's also tested for a magnet, and the other methods have spin only where it found one. Free molecules and solids were relaxed in rev-vdW-DF2 too, in cells and meshes of their own, and each method has one cutoff for them and the slab. Atoms count as bonded within 1.22 times the sum of their covalent radii plus 0.1 Å, and hollows of different stacking aren't told apart. Wavenumbers are with the slab held still, so by the reduced mass the stretch of a bond to one of its atoms is too low, by up to about half where that atom is much the lighter.", "search": "The learned potential PET-MAD relaxed 112 starts, which were made by docking it at random sites. It then tried 64 changes to the lowest. Another learned potential relaxed 144 more starts. DFT relaxed 5 of the proposed structures.", "known_errors": ["Against 9 binding energies of H, O and small molecules on Ru, Rh and Ir, derived from measurements, the mean absolute error was 0.33 eV (29% of the mean size) in rev-vdW-DF2, 0.49 (43%) in r²SCAN+rVV10, 0.33 (29%) in optB88-vdW and 0.29 (25%) in RPBE. In rev-vdW-DF2, all of them were too strong. RPBE's error is mostly that of NH₃ and two alkanes, which it binds too weakly or not at all. In rev-vdW-DF2, 7 differences between them of over 0.2 eV (0.61 on average) were 25% off, and 100% had the right sign. So rev-vdW-DF2 missed our pass mark (0.2 eV and 25%, with differences under 50% off and 85% right in sign). Trends between faces are barely tested. No measured case had a halogen, a precursor or a large ligand, or was on Mo or a compound.", "A random 75 early fragments were searched again, about three times as hard and from another seed. In rev-vdW-DF2 that found a state over 0.1 eV lower (3% of a mean formation energy) in 6 of them, by at most 0.8 eV. The larger ones among them had had about 50 to 65 starts on PET-MAD, where later ones have 112."], "first_starts_that_became_something_else_on_PET-MAD": {"cyclo[CH(CH3)CH2CH2]*": 1, "CH3CH2CHCH2*": 1}, "formation_energy_eV": {"reaction": "4 CH4(g) → CH3CH2CH2CH* + 4 H2(g)", "rev-vdW-DF2": 2.39, "r²SCAN+rVV10": 2.68, "optB88-vdW": 2.33, "RPBE": 3.6, "range": "1.27 eV, 46% of their mean size (0.35 eV without RPBE)", "signs": "agree"}, "in_rev-vdW-DF2": {"bonded": "C to 1 Si and 1 Ti", "bonds_to_the_slab_Å": {"C1–Si(s)": [1.85], "C1–Ti(s)": [2.23]}, "own_bonds_Å": {"C1–C3": 1.52, "C3–C6": 1.54, "C6–C9": 1.53}, "bader_charge_e": -1.03, "bader_charges_e": {"C1": -1.07, "C3": 0.06, "C6": 0.06, "C9": 0.03}, "work_function_eV": {"clean": 4.95, "with_it": 4.8}, "d_band_centre_of_the_bonded_atoms_when_clean_eV": 1.01, "largest_move_of_a_slab_atom_Å": 0.19, "wavenumbers_cm-1": "23 61 99 123 170 227 303 359 492 496 692 763 837 852 965 1015 1058 1064 1160 1226 1254 1286 1323 1361 1412 1426 1446 1453 2886 2898 2926 2931 2943 2946 2992 3006", "poses_and_their_eV_above_it_on_the_structures_mesh": [["C to 1 Si and 1 Ti", 0.0], ["C to 1 Si and 2 Ti; H to 1 Ti", 0.17]], "structure_Å": "C1 0.00 0.00 0.90; H2 0.85 -0.63 1.21; C3 -0.66 0.69 2.09; H4 0.12 1.25 2.64; H5 -1.39 1.44 1.74; C6 -1.37 -0.27 3.05; H7 -1.82 0.32 3.87; H8 -2.22 -0.75 2.51; C9 -0.47 -1.35 3.64; H10 -1.01 -1.97 4.37; H11 -0.08 -2.02 2.86; H12 0.40 -0.90 4.16; Ti(s) 0.80 1.05 -0.89; Si(s) -0.98 -0.98 -0.32"}, "run_times": ["a search for a fragment's poses with the learned potential PET-MAD (102 atoms): 799 s on 16 vCPUs (Intel Xeon).", "relaxations with a learned potential, and not DFT (102 atoms): 36 s on one shared H100.", "rev-vdW-DF2 relaxation of a slab, 6 runs (90 to 102 atoms): 52 to 400 s each on 16 vCPUs (AMD EPYC, Intel Xeon).", "rev-vdW-DF2 single point on a slab, with a search for lower electronic states, 3 runs (90 to 102 atoms): 22 to 345 s each on 16 vCPUs (AMD EPYC).", "r²SCAN+rVV10 single point on a slab, with a search for lower electronic states, 2 runs (90 to 102 atoms): 124 to 698 s each on 16 vCPUs (AMD EPYC, Intel Xeon).", "optB88-vdW single point on a slab, with a search for lower electronic states, 2 runs (90 to 102 atoms): 61 to 68 s each on 16 vCPUs (AMD EPYC, Intel Xeon).", "RPBE single point on a slab, with a search for lower electronic states, 2 runs (90 to 102 atoms): 38 to 78 s each on 16 vCPUs (AMD EPYC, Intel Xeon).", "rev-vdW-DF2 force constants of an adsorbate by finite differences in the DFT code, 2 runs (102 atoms): 583 to 585 s each on 16 vCPUs (AMD EPYC)."]}